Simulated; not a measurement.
{"formula": "Sr4O(SeO3)Se2", "space_group": "Pm", "property": "point defect", "of": {"defect": "F on O's site", "site": ["O", "1b", 0.6701, 0.5, 0.332]}, "method": {"name": "r²SCAN supercell at one k-point, searched from several starting structures in PBEsol, corrected for its size, and set against HSE06's band edges", "program": "VASP 6.6.1, with our DFT code for the band edges and the permittivity, and pydefect 0.10.1 for the correction"}, "notes": ["The remaining notes are on the crystal's structure and ground state.", "The gap in r²SCAN is typically 20 to 30% too narrow, by our tests."], "caution": "Some of these results are doubtful; see the notes after them.", "structure": {"cell": {"a": 4.202, "b": 9.215, "c": 6.625, "beta": 108.35}, "sites": [["Sr", "1a", 0, 0, 0], ["Sr", "1b", 0.0506, 0.5, 0.0975], ["Sr", "2c", 0.7482, 0.2758, 0.4988], ["O", "1a", 0.8819, 0, 0.5886], ["O", "1b", 0.6701, 0.5, 0.332], ["O", "2c", 0.1809, 0.1422, 0.3557], ["Se", "1a", 0.2561, 0, 0.5379], ["Se", "2c", 0.4516, 0.2586, 0.8931]], "relaxed_in": "r²SCAN", "starting_structure": "a calculated one from the Alexandria database"}, "values": {"host_band_gap_eV": 3.35, "stable_charges": [1, 0], "further_charges_may_be_stable": true, "transition_levels": [{"charges": "+1/0", "above_valence_band_eV": null, "below_conduction_band_eV": null}], "formation_energy_with_fermi_level_at_valence_band_top_eV": {"+1": -0.96, "0": null}, "formation_energy_with_fermi_level_in_mid_gap_eV": 0.71, "growth_for_these_energies": {"favours_the_defect": "most", "chemical_potentials_from_elements_at_0_K_eV": {"F": -4.3, "O": -1.84}, "in_equilibrium_with": ["the phases into which the crystal would decompose, in its place", "solid SrO from the Materials Project", "solid SrSe from the Materials Project", "solid SrSeO₃ from the Materials Project", "solid SrF₂ from the Materials Project"]}, "unpaired_electrons": {"+1": 0, "0": 1}}, "ground_state": {"method": "r²SCAN", "program": "our DFT code", "energy_above_hull_meV_per_atom": 116, "magnetic_order": "none"}, "notes_on_the_results": {"notes": ["Charges from +1 to −1 were calculated, in a supercell of 55 atoms whose images lie 11.3 Å apart. There, at one mean-value k-point, away from Γ, VASP relaxed 13 defect structures with PBEsol, and then, with r²SCAN, the best at each charge that the defect held. A relaxation stops, often at its first step in the second functional, once it is predicted to gain under 4 meV more in the first or 8 meV in the second, and that gain is counted. One that runs out of steps may have up to 50 meV left. The size correction (after Kumagai and Oba) uses a static permittivity of 11.5 to 14.8 by axis. Of three sites it is on the one that is lowest at a charge of +1, by 0.96 and 1.93 eV in PBEsol. Its other charges were started only there, and on another site its levels may differ.", "Aligned by the mean electrostatic potential, HSE06's valence-band top lies 0.34 eV below r²SCAN's, and its conduction-band bottom 0.14 eV above r²SCAN's, whose gap is 2.87 eV with the supercell's settings. Unless it is said below, a deep level stays put while those edges move, so its depth changes by that edge's shift.", "It isn't known whether the defect can turn negative.", "At a charge of +1, it has 3 Sr at 2.38 to 2.48 Å, where O had 4 Sr at 2.32 to 2.58 Å (of which 1 Sr is now 3.96 Å away), and lies 0.9 Å off the site. At a charge of 0 the defect has the localised electron. 39% of its orbital is on one Se, with 34% in all on three O and 16% on another Se nearby. The first Se's 3 bonds to O, of 1.72 to 1.75 Å, lengthen by between 0.01 and 0.91 Å. The Se moves 0.40 Å relative to those neighbours. A bond breaks between one O and one Se, which part from 1.74 to 2.65 Å.", "These energies put the crystal 116 meV per atom above its competing phases of other formulas, so it is taken as level with them, which narrows the chemical potentials' range or fixes them.", "The following capture's numbers are only for information, and aren't settled, since the energy of one of its two charges isn't. At a charge of 0 the defect can capture a hole from the valence-band top, which frees 2.03 eV. The atoms then move, by 8.5 amu^½ Å in mass-weighted distance, and give 2.01 eV to phonons, so the emission peaks at 0.03 eV. Of that relaxation, 0.24 eV is the correction for the cell's size, mostly for the ions' polarisation beyond it. The motion and its forces are only those within the cell. By the forces that set off that motion, the phonons' mean energy is 17 meV, and so the Huang–Rhys factor is 117. That makes the band 0.44 eV wide at half its height in the cold, and 0.77 eV at 300 K. The two states' parabolas cross 0.00 eV up, which is the classical barrier to capture without light. Any error in HSE06's gap passes into these energies.", "At a charge of 0 the electron is loosely trapped. In our tests such ones came out up to 1.1 eV deeper than in HSE06, so that charge's energy and levels aren't settled.", "These numbers aren't settled, and are only for information. With the Fermi level at the valence-band top, the formation energy came out at 1.07 eV at a charge of 0. A localised carrier's energy is from an orbital of the distorted cell without it, and moves with its band edge from r²SCAN to HSE06. Counted from the valence-band top, the runs put the level (+1/0) at 2.03 eV.", "F₂ and O₂ are taken as no richer than at 1000 K and 1 bar, and all else is at 0 K. With the Fermi level less than 0.96 eV above the valence-band top its energy is below zero, so it would form until it had pushed the Fermi level back. No growth is in equilibrium with so unstable a crystal. Its own atoms' chemical potentials are on average 0.12 eV higher than those that are used, and one element's may be many times that, which would shift the formation energies, but not the levels.", "Only the nearest neighbours are listed, so longer bonds may be left out. HSE06 often makes so wide a gap too narrow, by a few tenths of an eV or, in the widest, by over 2 eV, so levels may lie further from one edge or both than is given, and one just inside the true gap may be missed. The edges' error also passes into the formation energies of charged states, and of those with a shallow or localised carrier."], "on_the_method": {"known_error": "Twenty donors' levels were 0.15 eV from measured ones on average, but the seven deeper than 0.1 eV were 0.4 off and the worst 1.4; formation energies were 0.5 eV off for Schottky and Frenkel pairs, nearly all in halides, and a like calculation of neutral oxygen vacancies was 0.8 eV off."}}, "run_times": {"this_property": ["Our DFT code, r²SCAN single point (11 atoms, 40 k-points): 14 s on 4 vCPUs (AMD EPYC).", "Our DFT code, HSE06 single point with band energies (11 atoms, 40 k-points, bands at 4 k-points): 97 s on 16 vCPUs (AMD EPYC).", "Our DFT code, r²SCAN single point with band energies (11 atoms, 90 k-points, bands at 4 k-points): 19 s on 4 vCPUs (AMD EPYC).", "Our DFT code, r²SCAN DFPT Γ-point phonons, permittivity and Born charges with their ground state (11 atoms, 60 k-points, further k-points of its own for the field's response): 40 s on 16 vCPUs (AMD EPYC).", "pydefect, finite-size charge corrections, 23 runs: 2 s each on 4 vCPUs, summing to 46 s.", "Its runs, timed or not, include those on the perfect crystal, and any on an element, but not those behind its hull of competing phases."]}}